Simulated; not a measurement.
{"series": "Gd on B's site in different crystals", "what_changes": "the host, in order of its band gap", "about": "These values are gathered from the members' own records, and the series may have further members that aren't given here. A pair of members is compared in the methods that have both. The methods disagree on it if two put it in opposite orders, each by more than any stated margin, and it's otherwise too close to tell if one is within that margin. Signs are counted likewise. A percentage is null where the mean size is within the margin. Agreement between methods doesn't show that they're right.", "quantities": [{"quantity": "the donor level, at which it stops being positive, in eV below the conduction-band bottom", "methods_and_checks": ["Each member is one guest atom in a supercell at one k-point, corrected for the cell's size, and usually by a larger cell in r²SCAN, which in narrow gaps has four. With VASP its structures were searched for in PBEsol and relaxed in r²SCAN, with rVV10 where that is named. The hybrids HSE06 and DD-RSH-CAM, in our DFT code, start mainly from those and from each other's, and r²SCAN's levels are set against HSE06's band edges, so the three aren't independent. Spin–orbit coupling is left out. Where an element has several sites, members may be on different ones. A value that isn't settled is left out, and the members' own records have further doubts. On 104 measured levels r²SCAN was 14% of the gap off on average, which passed our mark. It missed on 3d metals on a site and in Ge. On 105 measured levels HSE06 was 13% of the gap off on average, which passed our mark. It missed on 3d metals on a site, on interstitials and in Ge. On 98 measured levels DD-RSH-CAM was 16% of the gap off on average, which passed our mark. It missed on 3d metals on a site, on interstitials, in Ge, on single acceptors, on interstitial hydrogen and on 3d metals. The tests of the method as it's run here weren't blind: the calculation, and our rules for which values count, were refined after results on those cases had been seen, though nothing was fitted to them. In earlier blind tests against measurement, all three passed our mark on hydrogen and missed it on single donors, and r²SCAN passed it on 3d metals and missed it on single acceptors. A level in the gap is never negative, so the tally of signs says nothing here."], "members": [{"member": "BP (F-43m)", "note": "Its 4f electrons are held in the core.", "r²SCAN": 1.46, "HSE06": 1.57, "DD-RSH-CAM": 1.56}, {"member": "Al7BN8 (Cm)", "note": "It rests on a trapped carrier's orbital in r²SCAN. It isn't settled in HSE06. Its 4f electrons are held in the core.", "r²SCAN": 4.9, "DD-RSH-CAM": 5.52}, {"member": "BN (P6_3/mmc)", "note": "It rests on a trapped carrier's orbital in r²SCAN+rVV10. Its 4f electrons are held in the core.", "r²SCAN+rVV10": 4.33, "HSE06": 4.85, "DD-RSH-CAM": 5.39}, {"member": "BN (F-43m)", "note": "It rests on a trapped carrier's orbital in r²SCAN. Its 4f electrons are held in the core.", "r²SCAN": 5.08, "HSE06": 5.45, "DD-RSH-CAM": 5.75}], "agreement": {"margin": 0.05, "all methods": {"on_each_member's_sign": {"agree": 4, "disagree": 0}, "on_each_pair's_order": {"agree": 5, "disagree": 0}}, "r²SCAN against DD-RSH-CAM": {"on_each_member's_sign": {"agree": 3, "disagree": 0}, "on_each_pair's_order": {"agree": 3, "disagree": 0}, "mean_difference": -0.463, "mean_absolute_difference_as_percent_of_the_mean_size": 10.8, "mean_absolute_difference_in_changes_between_members_as_percent_of_their_mean_size": 13.6}, "HSE06 against DD-RSH-CAM": {"on_each_member's_sign": {"agree": 3, "disagree": 0}, "on_each_pair's_order": {"agree": 3, "disagree": 0}, "mean_difference": -0.277, "mean_absolute_difference_as_percent_of_the_mean_size": 6.7, "mean_absolute_difference_in_changes_between_members_as_percent_of_their_mean_size": 13.1}}}, {"quantity": "formation energy from the elements at 0 K, with the Fermi level in mid-gap, in eV", "methods_and_checks": ["The guest comes from its element at 0 K, and any atom that it replaces returns to its own, so no compound limits their chemical potentials. The Fermi level is in the middle of HSE06's gap, and each method has its own lowest charge there. The elements have r²SCAN's structures and magnetic orders in each method, but for weak moments and moves worth under 0.05 eV, and any change that r²SCAN found in a larger supercell is added in each. Unless it's noted otherwise, the r²SCAN and rev-vdW-DF2 values are VASP's, shifted by our DFT code's difference from it on single points in r²SCAN. The HSE06 value comes from the same code and supercells as its levels, with no dispersion forces. The rev-vdW-DF2 value comes from single points in VASP on r²SCAN's structures and spins, at each charge within 0.5 eV of the lowest in r²SCAN. HSE06's and rev-vdW-DF2's formation energies haven't been checked against measurements."], "members": [{"member": "BP (F-43m)", "note": "The 4f electrons of Gd are held in the core, in the metal too, which may move all these values alike by some tenths of an eV. Its 4f electrons are held in the core.", "r²SCAN": 5.66, "HSE06": 5.68, "rev-vdW-DF2": 5.45}, {"member": "Al7BN8 (Cm)", "note": "The 4f electrons of Gd are held in the core, in the metal too, which may move all these values alike by some tenths of an eV. Its 4f electrons are held in the core.", "r²SCAN": -1.8, "HSE06": -1.78, "rev-vdW-DF2": -1.27}, {"member": "BN (P6_3/mmc)", "note": "The 4f electrons of Gd are held in the core, in the metal too, which may move all these values alike by some tenths of an eV. Its 4f electrons are held in the core.", "r²SCAN+rVV10": 3.52, "HSE06": 3.99, "rev-vdW-DF2": 3.67}, {"member": "BN (F-43m)", "note": "The 4f electrons of Gd are held in the core, in the metal too, which may move all these values alike by some tenths of an eV. Its 4f electrons are held in the core.", "r²SCAN": 10.85, "HSE06": 10.88, "rev-vdW-DF2": 10.81}], "agreement": {"margin": 0.1, "all methods": {"on_each_member's_sign": {"agree": 4, "disagree": 0}, "on_each_pair's_order": {"agree": 6, "disagree": 0}}, "rev-vdW-DF2 against HSE06": {"on_each_member's_sign": {"agree": 4, "disagree": 0}, "on_each_pair's_order": {"agree": 6, "disagree": 0}, "mean_difference": -0.0275, "mean_absolute_difference_as_percent_of_the_mean_size": 5.1, "mean_absolute_difference_in_changes_between_members_as_percent_of_their_mean_size": 6.7}, "r²SCAN against HSE06": {"on_each_member's_sign": {"agree": 3, "disagree": 0}, "on_each_pair's_order": {"agree": 3, "disagree": 0}, "mean_difference": -0.0233, "mean_absolute_difference_as_percent_of_the_mean_size": 0.4, "mean_absolute_difference_in_changes_between_members_as_percent_of_their_mean_size": 0.1}}}]}